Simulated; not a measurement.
{"step": "AlFI* → AlF* + I*", "face": "RhAl(110)", "about": "Part of a network of reactions for the thermal atomic layer deposition of RhAl on itself. The slab was cut from the crystal at rev-vdW-DF2's lattice (a = 2.990 Å), and is 6.4 Å thick, with its lowest 50% of atoms held and Al and Rh outermost. In rev-vdW-DF2 it had the lowest surface energy of 8 endings of 5 low-index faces that aren't polar, each in its smallest cell, at chemical potentials midway between those of the film's equilibria with its two neighbouring solids. In rev-vdW-DF2's tests of this slab with Cl, CO and an adatom, a finer k-mesh than the energies' moved an energy of adsorption by up to 0.04 eV (2.3%), a wider cell (where the site was the same) by 0.009 eV (0.5%), and more held layers by 0.06 eV (3.7%), where the percentages are of those energies' mean size.", "method": "Plane-wave PAW DFT in our DFT code. rev-vdW-DF2 made the structures and vibrations, from starts that learned potentials proposed, and r²SCAN+rVV10, optB88-vdW and RPBE are single points on those structures. optB88-vdW is close kin to rev-vdW-DF2, so their agreement shows little, and RPBE has no dispersion, so it binds large fragments too weakly. A star marks what is adsorbed. Each fragment is alone in its cell on a clean face, where a film that grows is crowded and rough. Energies are electronic, with no zero-point energy unless they say so. The slab is Al32Rh32, with its lowest 32 atoms held, in a cell of 1.01 nm² by 22.5 Å, with a dipole correction. Its k-mesh is 2×2 shifted for structures and 3×3 for energies, which are extrapolated from a Gaussian smearing of 0.2 eV. Each energy had a search for lower electronic states. rev-vdW-DF2's also tested for a magnet, and the other methods have spin only where it found one. Wavenumbers are with the slab held still, so by the reduced mass the stretch of a bond to one of its atoms is too low, by up to about half where that atom is much the lighter. Reactants and products are each at their lowest found, and apart, from runs that aren't among those timed here. Atoms count as bonded within 1.22 times the sum of their covalent radii plus 0.1 Å, and hollows of different stacking aren't told apart.", "search": "The learned potential PET-MAD began 18 scans and 40 guesses with the bonds half made, and refined the lowest, which it also tried at 24 other places. Another learned potential climbed from 32 copies of the lowest tops. DFT tried 2 of the lowest paths, and a lower one may exist. Moves between sites and conformers are taken to be faster than the step. One calculator jumped between all these structures, which is the likely cause of any warning on its trajectory's energy.", "known_errors": ["Against 15 barriers of small molecules on Ru, Rh, Ir and NiAl, derived from measurements (three are those of functionals that match molecular beams, one of them RPBE), the mean absolute error was 0.41 eV (46% of the mean size) in rev-vdW-DF2, 0.50 (55%) in r²SCAN+rVV10, 0.35 (39%) in optB88-vdW and 0.16 (18%) in RPBE. On average rev-vdW-DF2 put the 7 from the gas 0.56 eV (77%) too low, the 5 splittings on the surface 0.29 eV (31%) too low and the 3 recombinations 0.28 eV (22%) too high. In rev-vdW-DF2, 29 differences between them of over 0.2 eV (0.87 on average) were 58% off, and 86% had the right sign. So rev-vdW-DF2 missed our pass mark (0.2 eV and 25%, with differences under 50% off and 85% right in sign). RPBE met it. Trends between faces are barely tested. No measured case had a halogen, a precursor or a large ligand, or was on Mo or a silicide.", "In all 26 whole reactions that were checked against tabulated enthalpies (of metal halides, carbonyls and RuO₄), all four methods put the way from the gaseous precursor to the film too far uphill, by a mean 1.6 to 1.9 eV a molecule (47% to 57% of the mean size). Their spread doesn't show this error, and how it's shared among the steps is unknown.", "A random 162 steps were searched again on PET-MAD alone, about three times as hard and from another seed. In rev-vdW-DF2 its top was over 0.1 eV lower (about 14% of a typical barrier) in 24, and that much higher in 11. Only 10 of the lower ones were converged saddles that lead to the products, and those were at most 0.5 eV lower.", "As a test of the program alone, VASP made r²SCAN+rVV10 single points on the same structures for 1099 steps of smaller fragments without spin. Its barriers differed from our DFT code's by a mean 0.004 eV (0.6% of their mean size), and by at most 0.03."], "outcome": "The top is a saddle that was converged on DFT's forces, with a negative curvature along its mode. DFT relaxations from its two sides gave the structures before and after it. Those could stop at 0.05 eV/Å, so either may be a shelf and no true minimum. It's the highest point of a path of several stages, not all of which DFT followed. This stage only stretches the bond past its limit, and the step then ends over a later saddle, 0.28 eV lower in rev-vdW-DF2.", "top_above_the_reactants_eV": {"rev-vdW-DF2": 0.01, "r²SCAN+rVV10": -0.01, "optB88-vdW": 0.03, "RPBE": 0.02, "range": "0.04 eV, of values near zero (0.04 eV without RPBE)"}, "reaction_energy_eV": {"rev-vdW-DF2": -0.63, "r²SCAN+rVV10": -0.69, "optB88-vdW": -0.56, "RPBE": -0.55, "range": "0.14 eV, 23% of their mean size (0.13 eV without RPBE)", "signs": "agree"}, "rates": {"about": "By transition-state theory, at kT/h over the highest in free energy of the top and the two sides, with no tunnelling, diffusion or count of equivalent paths. Where two fragments meet, a constant is per site, and is to be multiplied by both coverages. The adsorbate's atoms vibrate harmonically on a rigid slab, with imaginary modes and those under 50 cm⁻¹ raised to that, which understates the entropy of what is loosely bound.", "°C": [200, 300, 400], "forward": {"rev-vdW-DF2_zero_point_change_to_the_top_eV": 0.0, "rev-vdW-DF2_prefactor_over_the_top_at_300_°C_per_s": "1.4e+12", "log10_rate_constant_per_s": {"rev-vdW-DF2": [12.1, 12.1, 12.1], "r²SCAN+rVV10": [12.3, 12.3, 12.3], "optB88-vdW": [11.9, 11.9, 12.0], "RPBE": [12.0, 12.0, 12.1], "range": [0.4, 0.4, 0.3], "range_without_RPBE": [0.4, 0.4, 0.3]}}, "backward": {"rev-vdW-DF2_zero_point_change_to_the_top_eV": 0.0, "rev-vdW-DF2_prefactor_over_the_top_at_300_°C_per_s": "1.7e+12", "log10_rate_constant_per_s": {"rev-vdW-DF2": [5.4, 6.6, 7.4], "r²SCAN+rVV10": [5.0, 6.3, 7.2], "optB88-vdW": [6.0, 7.1, 7.8], "RPBE": [6.2, 7.2, 8.0], "range": [1.2, 0.9, 0.8], "range_without_RPBE": [1.0, 0.8, 0.6]}}}, "in_rev-vdW-DF2": {"apart": {"AlFI*": "Al to 1 Rh; I to 1 Rh", "AlF*": "Al to 2 Al and 2 Rh", "I*": "I to 1 Al and 2 Rh"}, "along_the_path": {"before": {"eV_against_the_top_on_the_structures_mesh": -0.02, "parting_Al1–I3_Å": 2.67, "bonded": "Al to 1 Rh; I to 1 Rh"}, "top": {"eV_against_the_top_on_the_structures_mesh": 0.0, "parting_Al1–I3_Å": 2.73, "bonded": "Al to 2 Al and 2 Rh; I to 1 Rh"}, "after": {"eV_against_the_top_on_the_structures_mesh": -0.39, "parting_Al1–I3_Å": 3.5, "bonded": "Al to 2 Al and 2 Rh; I to 1 Al and 2 Rh"}}, "at_the_top": {"bonds_to_the_slab_Å": {"Al1–Rh(s)": [2.35, 3.01], "Al1–Al(s)": [3.08, 3.1], "I3–Rh(s)": [2.81]}, "own_bonds_Å": {"Al1–F2": 1.66, "Al1–I3": 2.73}, "bader_charge_e": 0.59, "bader_charges_e": {"Al1": 1.95, "F2": -0.88, "I3": -0.47}, "work_function_eV": {"clean": 5.05, "with_it": 5.37}, "d_band_centre_of_the_bonded_atoms_when_clean_eV": -1.61, "largest_move_of_a_slab_atom_Å": 0.1, "wavenumbers_cm-1": "25i 11 38 90 136 160 160 283 804", "structure_Å": "Al1 0.00 0.00 2.06; F2 -0.31 -0.54 3.61; I3 1.47 2.21 2.67; Al(s) -1.46 1.72 -0.06; Al(s) 2.09 -0.79 -0.06; Rh(s) -0.52 -0.71 -0.11; Rh(s) 1.21 1.72 -0.09"}}, "doubts": ["Some of these results are doubtful; see the notes after them."], "notes_on_the_results": {"doubts": ["AlFI* has a pose 0.37 eV lower in rev-vdW-DF2 that counts as broken, though its Al–I distance is only 3.50 Å, so its energy depends on where a bond is taken to end."]}, "run_times": ["a search for a fragment's poses with the learned potential PET-MAD (67 atoms): 336 s on 16 vCPUs (AMD EPYC).", "a search for a step's saddles with the learned potential PET-MAD (67 atoms): 482 s on 16 vCPUs (AMD EPYC).", "rev-vdW-DF2 search for a saddle and its ends in our DFT code, with the learned potential PET-MAD choosing the steps, 4 runs (67 atoms): 233 to 554 s each on 16 vCPUs (AMD EPYC, Intel Xeon).", "rev-vdW-DF2 relaxation of a slab in our DFT code (64 atoms): 21 s on 16 vCPUs (AMD EPYC).", "rev-vdW-DF2 single point on a slab in our DFT code, with a search for lower electronic states, 3 runs (64 to 67 atoms): 12 to 443 s each on 16 vCPUs (AMD EPYC, Intel Xeon).", "r²SCAN+rVV10 single point on a slab in our DFT code, with a search for lower electronic states, 2 runs (64 to 67 atoms): 55 to 268 s each on 16 vCPUs (AMD EPYC, Intel Xeon).", "optB88-vdW single point on a slab in our DFT code, with a search for lower electronic states, 2 runs (64 to 67 atoms): 19 to 41 s each on 16 vCPUs (AMD EPYC, Intel Xeon).", "RPBE single point on a slab in our DFT code, with a search for lower electronic states, 2 runs (64 to 67 atoms): 16 to 44 s each on 16 vCPUs (AMD EPYC, Intel Xeon).", "searches for saddles and their ends with a learned potential, and not DFT (67 atoms): 4 s on one shared H100.", "rev-vdW-DF2 force constants of an adsorbate by finite differences in our DFT code (67 atoms): 255 s on 16 vCPUs (AMD EPYC)."]}